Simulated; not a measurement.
{"material": "amorphous Sc₀.₈Si₀.₂O₁.₆ on GaN", "family": "amorphous insulators on GaN and silicon carbide", "design": {"channel": "GaN", "host": "Sc", "guest": "Si", "share": 0.2, "nitrogen": 0}, "what": "one cell of amorphous Sc₀.₈Si₀.₂O₁.₆", "formula": "Sc32O64Si8", "method": "Quenched from the melt with the learned potential PET-MAD, which also gave the vibrations, and relaxed with its cell in r²SCAN (our DFT code). The gap with vibrations is from one snapshot, so its difference from the gap at rest is noisy. A gap is at Γ. It passes over one filled level for every 20 anions, and up to as many empty ones that are spread over fewer than ten atoms. Our DFT code is version 0.2.0, and VASP is version 6.6.1, in our patched build r10. PET-MAD gives forces in two ways, as the gradient of its energy and by a quicker direct prediction, which needn't agree with it. This cell was quenched with the gradient, and the glasses in the method's own check against measurements with the direct forces. The optical permittivity is from r²SCAN in VASP.", "check_against_measurements": {"summary": "Barriers for holes were compared with 18 photoemission values from three groups, mostly of simple oxides on GaN. A change of insulator within one group's values was 0.63 eV off, against 1.03 eV for predicting no change, but among the metal oxides alone it was hardly better than predicting no change. Barriers for electrons failed the same check (1.6 eV off, no better than no change), and oxynitrides, the interface's own dipole and the other properties are unchecked.", "properties": {"barrier for holes": {"bar": "missed, with an error in a change of 0.63 eV, where 0.5 was allowed and predicting no change gives 1.03", "least_change_taken_as_resolved": "0.65 eV"}}, "failed": {"barrier for electrons": "an error in a change of 1.63 eV, against a bar of 0.50 and 1.60 for predicting no change"}}, "known_limit": "Against 12 measured cases on GaN and SiC, ten of this method's conduction edges were within about 0.8 eV, as often high as low. MgO's was about 3 eV too low, and that of an oxide of Al and Ti 1.5 eV too high. So a change in the barrier for electrons between insulators was no better than predicting none.", "caveats": ["By our own rule, a cell is partly crystallised if its cations' strongest Bragg peak is over half a perfect crystal's. Glassy ones have 0.15 to 0.4 of it, and some lie between.", "The hybrid's gaps of these glasses can miss those of real films by about 2 eV either way. Silica's is 9.9 eV against a measured 8.9 (Afanas'ev and Stesmans, 2000), and MgO's barriers on GaN are 2.3 eV for holes and 0.1 for electrons, against a measured 1.2 and 2.8 (Supardan and colleagues, 2019)."], "quench_ps": 14.7, "partly_crystallised": false, "density_g_cm3": 3.535, "optical_permittivity_zz": 3.837, "gap_ev": {"r2scan": 4.508, "hse06": 5.791, "dielectric_dependent_pbe0": 6.674, "dielectric_dependent_pbe0_with_vibrations": 6.433}, "cations": {"Sc": {"anions_around": 6.031, "median_bond_angstrom": 2.102}, "Si": {"anions_around": 4.0, "median_bond_angstrom": 1.63}}, "largest_force_left_ev_angstrom": 0.034, "structure_from_learned_potential": {"lattice_angstrom": [[10.82, 0.0, 0.0], [0.0, 10.82, 0.0], [0.0, 0.0, 10.82]], "sites_fractional": [["O", 0.1574, 0.8608, 0.2178], ["O", 0.1646, 0.4841, 0.8798], ["O", 0.6442, 0.451, 0.4532], ["O", 0.2557, 0.1243, 0.3412], ["O", 0.0248, 0.6819, 0.7268], ["O", 0.4098, 0.9606, 0.2423], ["Si", 0.6472, 0.7907, 0.6218], ["Si", 0.0331, 0.8411, 0.1364], ["Sc", 0.8811, 0.7419, 0.8408], ["O", 0.2703, 0.9531, 0.9817], ["Sc", 0.008, 0.2469, 0.5733], ["O", 0.5137, 0.7874, 0.6884], ["O", 0.6569, 0.9672, 0.8917], ["Sc", 0.1524, 0.3995, 0.0663], ["Sc", 0.9919, 0.489, 0.7801], ["O", 0.302, 0.915, 0.4619], ["Sc", 0.6041, 0.6276, 0.058], ["Si", 0.4891, 0.1573, 0.7532], ["O", 0.5134, 0.5463, 0.9098], ["O", 0.8899, 0.606, 0.4528], ["Sc", 0.7276, 0.3089, 0.348], ["Sc", 0.8474, 0.0391, 0.2162], ["Sc", 0.9794, 0.4575, 0.3512], ["O", 0.6873, 0.9762, 0.1192], ["O", 0.1725, 0.9491, 0.7514], ["O", 0.7538, 0.7586, 0.9927], ["Sc", 0.2251, 0.4369, 0.5049], ["O", 0.9704, 0.9718, 0.0942], ["O", 0.4899, 0.5477, 0.1753], ["O", 0.6192, 0.297, 0.9841], ["Sc", 0.7495, 0.5407, 0.5861], ["O", 0.395, 0.504, 0.424], ["O", 0.6494, 0.1319, 0.414], ["O", 0.8349, 0.4291, 0.2276], ["Si", 0.1324, 0.195, 0.2901], ["O", 0.2918, 0.4169, 0.1891], ["Sc", 0.5894, 0.12, 0.0148], ["O", 0.7817, 0.9334, 0.3674], ["O", 0.9731, 0.345, 0.9951], ["Sc", 0.0189, 0.9561, 0.6386], ["O", 0.9238, 0.9229, 0.8079], ["O", 0.3104, 0.7371, 0.8258], ["O", 0.4206, 0.2434, 0.4755], ["Sc", 0.1339, 0.9531, 0.3848], ["Sc", 0.2702, 0.3612, 0.7794], ["Sc", 0.1725, 0.6631, 0.9223], ["Sc", 0.2864, 0.1449, 0.0211], ["O", 0.6357, 0.1677, 0.7384], ["O", 0.5405, 0.9192, 0.4322], ["O", 0.7375, 0.5013, 0.0081], ["Sc", 0.3458, 0.837, 0.1119], ["O", 0.0594, 0.471, 0.5953], ["Sc", 0.0477, 0.6589, 0.542], ["Sc", 0.5513, 0.5878, 0.3462], ["O", 0.0616, 0.7945, 0.9954], ["O", 0.8775, 0.3311, 0.4605], ["O", 0.025, 0.8403, 0.4901], ["O", 0.4475, 0.3008, 0.7359], ["O", 0.0177, 0.0957, 0.3049], ["O", 0.3103, 0.3165, 0.9635], ["O", 0.2676, 0.6697, 0.0853], ["O", 0.5549, 0.3163, 0.2593], ["Sc", 0.3468, 0.9187, 0.7974], ["Sc", 0.4412, 0.6228, 0.7549], ["O", 0.0526, 0.5164, 0.176], ["O", 0.4413, 0.1683, 0.1212], ["O", 0.1525, 0.2219, 0.1447], ["Si", 0.9829, 0.2338, 0.8935], ["O", 0.1519, 0.5798, 0.402], ["Sc", 0.6456, 0.4311, 0.8414], ["Si", 0.4122, 0.8777, 0.3674], ["O", 0.9013, 0.1036, 0.6378], ["Si", 0.661, 0.8756, 0.0102], ["O", 0.4429, 0.0999, 0.8879], ["O", 0.1102, 0.0766, 0.5322], ["O", 0.4135, 0.0571, 0.6681], ["O", 0.4088, 0.7357, 0.3165], ["Sc", 0.7955, 0.3284, 0.067], ["O", 0.3296, 0.498, 0.6617], ["O", 0.7551, 0.7214, 0.7009], ["Sc", 0.4681, 0.1642, 0.3134], ["O", 0.9551, 0.5987, 0.9361], ["Sc", 0.7789, 0.0571, 0.7662], ["O", 0.5827, 0.5142, 0.677], ["O", 0.8085, 0.4647, 0.7448], ["O", 0.1115, 0.3166, 0.3799], ["O", 0.6998, 0.6587, 0.2359], ["O", 0.2118, 0.2768, 0.6202], ["Sc", 0.4862, 0.4005, 0.5554], ["Sc", 0.4541, 0.3721, 0.108], ["Sc", 0.8061, 0.7433, 0.3532], ["Sc", 0.0782, 0.9658, 0.9135], ["O", 0.6983, 0.9366, 0.5966], ["Sc", 0.2827, 0.5832, 0.2575], ["O", 0.6577, 0.7089, 0.491], ["O", 0.525, 0.8091, 0.0349], ["O", 0.0103, 0.2983, 0.7616], ["O", 0.9332, 0.7548, 0.208], ["Si", 0.6707, 0.9902, 0.453], ["Sc", 0.8871, 0.5863, 0.1072], ["O", 0.7726, 0.1968, 0.1903], ["Sc", 0.291, 0.1255, 0.5414], ["O", 0.8487, 0.1688, 0.9084], ["O", 0.1049, 0.1487, 0.9179]]}, "structure_after_r2scan": {"lattice_angstrom": [[10.633, -0.108, 0.028], [-0.108, 11.137, -0.104], [0.028, -0.104, 10.662]], "sites_fractional": [["O", 0.1559, 0.8734, 0.2064], ["O", 0.1651, 0.4804, 0.8837], ["O", 0.6512, 0.4542, 0.4551], ["O", 0.2575, 0.1232, 0.3414], ["O", 0.0271, 0.6756, 0.7287], ["O", 0.4093, 0.9521, 0.2422], ["Si", 0.6488, 0.7927, 0.6223], ["Si", 0.0285, 0.8445, 0.1277], ["Sc", 0.8866, 0.7418, 0.8456], ["O", 0.2725, 0.9591, 0.9716], ["Sc", 0.0044, 0.2394, 0.5728], ["O", 0.5117, 0.79, 0.6878], ["O", 0.6472, 0.9661, 0.8891], ["Sc", 0.1518, 0.3943, 0.0688], ["Sc", 0.9915, 0.4871, 0.7798], ["O", 0.297, 0.91, 0.4608], ["Sc", 0.6043, 0.6327, 0.0609], ["Si", 0.4935, 0.162, 0.7528], ["O", 0.5094, 0.5523, 0.9112], ["O", 0.8931, 0.6054, 0.4529], ["Sc", 0.7268, 0.3074, 0.3497], ["Sc", 0.8412, 0.0446, 0.2149], ["Sc", 0.9806, 0.4528, 0.3596], ["O", 0.6817, 0.9764, 0.1187], ["O", 0.1706, 0.9443, 0.7419], ["O", 0.7498, 0.7654, 0.9893], ["Sc", 0.2267, 0.4373, 0.5067], ["O", 0.9608, 0.9685, 0.091], ["O", 0.4929, 0.5457, 0.1803], ["O", 0.6162, 0.3027, 0.9839], ["Sc", 0.7506, 0.5505, 0.591], ["O", 0.4005, 0.5024, 0.4278], ["O", 0.656, 0.1239, 0.4104], ["O", 0.8306, 0.4239, 0.2339], ["Si", 0.1343, 0.1937, 0.2898], ["O", 0.2913, 0.4195, 0.1917], ["Sc", 0.5997, 0.125, 0.0183], ["O", 0.7856, 0.9312, 0.3639], ["O", 0.9708, 0.3395, 0.9965], ["Sc", 0.013, 0.9538, 0.6314], ["O", 0.921, 0.9195, 0.8024], ["O", 0.3059, 0.7383, 0.8263], ["O", 0.4253, 0.2424, 0.4793], ["Sc", 0.1343, 0.9552, 0.3796], ["Sc", 0.2763, 0.3625, 0.7839], ["Sc", 0.1675, 0.658, 0.9257], ["Sc", 0.2918, 0.1463, 0.015], ["O", 0.6412, 0.1639, 0.7294], ["O", 0.5405, 0.918, 0.4364], ["O", 0.7353, 0.5053, 0.0121], ["Sc", 0.3383, 0.8429, 0.1042], ["O", 0.0567, 0.4734, 0.5915], ["Sc", 0.0544, 0.6596, 0.5412], ["Sc", 0.5584, 0.59, 0.352], ["O", 0.0607, 0.801, 0.9837], ["O", 0.879, 0.3233, 0.4612], ["O", 0.019, 0.8357, 0.4815], ["O", 0.4581, 0.304, 0.7378], ["O", 0.015, 0.0986, 0.3035], ["O", 0.3136, 0.3167, 0.9663], ["O", 0.2628, 0.6747, 0.0901], ["O", 0.5519, 0.3133, 0.2678], ["Sc", 0.346, 0.9137, 0.788], ["Sc", 0.4396, 0.6267, 0.7557], ["O", 0.051, 0.5092, 0.181], ["O", 0.4432, 0.1658, 0.1245], ["O", 0.1567, 0.22, 0.1433], ["Si", 0.9771, 0.231, 0.8909], ["O", 0.1581, 0.5771, 0.4039], ["Sc", 0.6387, 0.4372, 0.8442], ["Si", 0.4121, 0.8728, 0.3684], ["O", 0.9001, 0.0988, 0.636], ["Si", 0.6542, 0.8772, 0.0073], ["O", 0.4502, 0.1126, 0.8908], ["O", 0.1086, 0.0743, 0.5298], ["O", 0.4097, 0.0636, 0.6701], ["O", 0.4137, 0.7321, 0.3254], ["Sc", 0.7907, 0.3339, 0.0682], ["O", 0.3306, 0.4948, 0.666], ["O", 0.7554, 0.7251, 0.7028], ["Sc", 0.4686, 0.1583, 0.3158], ["O", 0.9601, 0.5998, 0.9431], ["Sc", 0.7754, 0.0509, 0.7655], ["O", 0.581, 0.5218, 0.6775], ["O", 0.8051, 0.4736, 0.7489], ["O", 0.1154, 0.3135, 0.3806], ["O", 0.711, 0.6563, 0.2377], ["O", 0.2089, 0.2786, 0.6243], ["Sc", 0.4911, 0.4015, 0.5544], ["Sc", 0.4565, 0.3695, 0.1163], ["Sc", 0.8193, 0.7467, 0.3576], ["Sc", 0.0777, 0.9696, 0.9063], ["O", 0.704, 0.9336, 0.5967], ["Sc", 0.2893, 0.5844, 0.2567], ["O", 0.6605, 0.7116, 0.4901], ["O", 0.5196, 0.806, 0.034], ["O", 0.9953, 0.2997, 0.7597], ["O", 0.9398, 0.751, 0.2028], ["Si", 0.6742, 0.9871, 0.4522], ["Sc", 0.8881, 0.5818, 0.1168], ["O", 0.7604, 0.1956, 0.1786], ["Sc", 0.2887, 0.1317, 0.5456], ["O", 0.8433, 0.1613, 0.9108], ["O", 0.102, 0.1498, 0.9077]]}, "run_times": ["r²SCAN and HSE06 on the channel's crystal in our DFT code (4 atoms): 11 s on 16 vCPUs (Intel Xeon).", "melt and quench of the insulator on the channel with PET-MAD, 10 runs (294 atoms): 1,360 to 2,120 s each on 16 vCPUs (AMD EPYC).", "r²SCAN relaxation of the stack in our DFT code, 10 runs (384 atoms): 360 to 620 s each on 16 vCPUs (AMD EPYC).", "melt, quench and vibrations of the glass with PET-MAD, on its energy's gradient, 6 runs (104 atoms): 3,682 to 3,884 s each on 4 vCPUs (AMD EPYC).", "r²SCAN relaxation of the glass in our DFT code, 6 runs (104 atoms): 75 to 709 s each on 16 vCPUs (AMD EPYC, Intel Xeon).", "levels of the glass in our DFT code, once with HSE06 and twice with dielectric-dependent PBE0, 6 runs (104 atoms): 273 to 577 s each on 16 vCPUs (AMD EPYC, Intel Xeon)."]}